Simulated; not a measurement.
{"formula": "CaMn2P2", "space_group": "P-3m1", "property": "effective masses", "method": {"name": "r²SCAN without spin–orbit coupling or phonons, as the bare bands' conductivity masses, averaged over each edge's carriers at 300 K", "program": "The DFT code and BoltzTraP2 26.3.1", "known_error": "We have no test on magnets, whose masses depend strongly on the functional."}, "notes": ["A carrier's mass is the harmonic mean over directions.", "The distance to the next band is the least at one k-point, among the states within 0.1 eV of the edge.", "The masses are averaged over magnetic domains.", "The moments are held in their order, which a real crystal may have lost at 300 K. Another order, even of nearly the same energy, can halve or double a heavy mass.", "The magnetic cell is 4 times as large as the crystal's primitive cell. That folds the bands, so the next band can be the same one, brought from another wavevector.", "The remaining notes are on the crystal's structure and ground state.", "r²SCAN can choose the wrong magnetic order, or give one to a crystal that really has none."], "caution": "Some of these results are doubtful; see the notes after them.", "structure": {"cell": {"a": 4.049, "c": 6.835}, "sites": [["Ca", "1a", 0, 0, 0], ["Mn", "2d", "1/3", "2/3", 0.3738], ["P", "2d", "1/3", "2/3", 0.734]], "relaxed_in": "r²SCAN", "starting_structure": "a calculated one from the Materials Project"}, "values": {"electron_mass_mₑ": 0.82, "electron_masses_by_direction_mₑ": {"in the ab plane": 0.57, "along c": 6.1}, "electron_density_of_states_mass_mₑ": 1.6, "effective_density_of_conduction_states_at_300_K_per_cm3": 4.9e+19, "distance_to_the_next_conduction_band_of_its_spin_eV": 0.18, "hole_mass_mₑ": 1.5, "hole_masses_by_direction_mₑ": {"in the ab plane": 1.3, "along c": 2.4}, "hole_density_of_states_mass_mₑ": 1.7, "effective_density_of_valence_states_at_300_K_per_cm3": 5.5e+19, "distance_to_the_next_valence_band_of_its_spin_eV": 0.03}, "ground_state": {"method": "r²SCAN", "program": "dft", "energy_above_hull_meV_per_atom": 0, "magnetic_order": "antiferromagnetic"}, "notes_on_the_results": {"notes": ["The gap of these bands, 0.91 eV, is well under HSE06's, 1.54, but HSE06 can overstate the gaps of such compounds, so either may be the nearer.", "The remaining notes are on the crystal's structure and ground state.", "In its magnetic order, a distortion strains the crystal by up to 0.3% and shifts atoms by up to 0.03 Å, which is averaged out in the structure that is given.", "Without a U, the gap in r²SCAN of a compound with moments on an open d shell can be several times too narrow."]}, "run_times": {"this_property": ["r²SCAN single point with band energies, 6 runs (20 atoms, 144 k-points, spin-polarised): from 37 s (bands at 39 k-points) to 2.1 min (bands at 320 k-points) on 16 vCPUs (AMD EPYC), summing to 8.4 min.", "BoltzTraP2, band interpolation and Boltzmann transport (20 atoms, 16 bands, 747 irreducible k-points): 30 s on 4 vCPUs (AMD EPYC).", "Together these used 2.3 vCPU-hours."]}}